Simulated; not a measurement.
{"formula": "Ti2Sn", "space_group": "P6_3/mmc", "property": "orbital make-up of the electronic states", "method": {"name": "r²SCAN, with Löwdin's projections of the states", "program": "our DFT code", "known_error": "In our tests on 61 crystals, our DFT code and VASP agreed within 0.05 eV on a centre and 1 point on a share nine times in ten, but another choice of orbitals often changes a share by 10 to 60% of itself, and typically moves a centre by 0.1 eV, or by 0.3 for an early metal's d and 0.7 for a metal's p."}, "notes": ["Our DFT code projects the states on free atoms' orbitals, made orthogonal by Löwdin's method, and our own script averages over energy, so counts and shares are approximate.", "A shell's centre is the mean energy of the middle 80% of its filled states, over all its element's atoms, and its marks are the means around their 10% and 90% points. Its count includes its share of the bonds, so a formally empty shell has one too.", "Energies are from the Fermi level, and states are counted down to −17 eV. A shell may have gaps between its marks, so its centre is a mean and needn't be a level. Weight in a distant band can pull a mark far out, and the centre too.", "Densities of states are of both spins, and are converged to about 5%, except beside narrow peaks and in dips. Those at the Fermi level are averaged over about 0.1 eV, so beside a steep edge they take in its tail.", "The rest of the states lies in shells that aren't named, such as most elements' outer s, or in no orbital, as between the atoms. Most metals' empty p shells aren't projected on, so their neighbours' counts and shares take in part of that weight.", "These states are calculated without spin–orbit coupling, which would split Sn 5p.", "The remaining notes are on the crystal's structure and ground state.", "A real form can lie above another if it is made at high pressure or temperature. DFT can also misrank two forms, as r²SCAN puts rutile above anatase, and hcp Co above bcc."], "caution": "The crystal's structure or ground state is in some doubt; see the notes after the results.", "values": {"filled_shells": {"Ti 3d": {"electrons_per_atom": 3.0, "centre_eV": -1.41, "lower_mark_eV": -4.0, "upper_mark_eV": -0.3}, "Sn 5s": {"electrons_per_atom": 1.4, "centre_eV": -8.36, "lower_mark_eV": -9.4, "upper_mark_eV": -6.1}, "Sn 5p": {"electrons_per_atom": 3.2, "centre_eV": -3.2, "lower_mark_eV": -5.0, "upper_mark_eV": -1.8}}, "states_at_the_fermi_level_per_eV_per_atom": 0.26, "mean_states_per_eV_per_atom_in_ranges_from_the_fermi_level": {"−1.5 to 0 eV": 0.89, "−0.3 to 0 eV": 0.62, "0 to 0.3 eV": 0.67, "0 to 1.5 eV": 1.08}, "shares_at_the_fermi_level_percent": {"Ti 3d": 90, "Sn 5p": 3, "the rest": 7}, "states_at_the_fermi_level_per_eV_per_atom_of_its_element": {"Ti 3d": 0.35, "Sn 5s": 0.001, "Sn 5p": 0.023}}, "structure": {"cell": {"a": 4.734, "c": 5.626}, "sites": [["Ti", "2a", 0, 0, 0], ["Ti", "2c", "1/3", "2/3", 0.25], ["Sn", "2d", "1/3", "2/3", 0.75]], "relaxed_in": "r²SCAN", "starting_structure": "a measured one from the Crystallography Open Database"}, "ground_state": {"method": "r²SCAN", "program": "our DFT code", "energy_above_hull_meV_per_atom": 14, "magnetic_order": "none"}, "notes_on_the_results": {"notes": ["Within 1.5 eV of the Fermi level the density of states, per eV and atom and averaged over about 0.1 eV, is highest (1.48) at −0.75 eV. It stays above half of that from −1.13 to −0.18 eV. Within 1.5 eV of the Fermi level it is lowest (0.22) at the lower end of that range.", "The remaining notes are on the crystal's structure and ground state.", "The crystal lies 14 meV per atom above another structure of this formula, one from Alexandria in space group Pnma."]}, "run_times": {"this_property": ["Our DFT code, r²SCAN single point with density of states (6 atoms, 567 k-points, 3,072-point k-mesh for the density of states): 28 s on 4 vCPUs (Intel Xeon)."]}}